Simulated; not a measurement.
{"formula": "Zr3Nb2Ga3", "space_group": "P6_3/mcm", "property": "Bader charges", "method": {"name": "r²SCAN, with Bader's analysis of the density", "program": "our DFT code", "known_error": "In our tests on over 100 crystals, our DFT code's and VASP's mean charges of an element differed by 0.01 e in the median, and by about 0.3 e at most, in perchlorates, where our DFT code's match a calculation with all the electrons."}, "notes": ["A Bader charge is not an oxidation state: in a salt it's usually smaller, and in an alloy it also counts how the atoms share the space.", "Our own script averages the atoms' charges, and gives any maximum of the density on a bond between two like atoms of a non-metal or metalloid to those atoms.", "Electrons between the atoms, as in an electride, count as an atom's unless the density has a maximum there."], "structure": {"cell": {"a": 7.985, "c": 5.47}, "sites": [["Zr", "6g", 0.249, 0, 0.25], ["Nb", "4d", "1/3", "2/3", 0], ["Ga", "6g", 0.6036, 0, 0.25]], "relaxed_in": "r²SCAN", "starting_structure": "a calculated one, made by putting other elements into a structure from the Materials Project or the Crystallography Open Database and relaxing it with the learned potential PET-OMat"}, "values": {"mean_charges_e": {"Zr": 1.15, "Nb": 0.49, "Ga": -1.48}, "mean_basin_volumes_Å3": {"Zr": 17.6, "Nb": 17.2, "Ga": 21.3}}, "ground_state": {"method": "r²SCAN", "program": "our DFT code", "energy_above_hull_meV_per_atom": 0, "magnetic_order": "none"}, "run_times": {"this_property": ["Our DFT code, r²SCAN single point with Bader charges (16 atoms, 441 k-points): 51 s on 4 vCPUs (AMD EPYC)."]}}